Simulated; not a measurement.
{"formula": "La11V12O36", "space_group": "P1", "property": "electric field gradients and quadrupole couplings", "method": {"name": "r²SCAN+U (U = 1 eV on V)", "program": "dft", "known_error": "In our tests on 74 crystals, none a known magnet or with a U, 83 quadrupole couplings lay typically 10% from the measured ones, but small ones can be far off, and in four salts with nearly degenerate d orbitals Fe's Mössbauer splittings were mostly 1.6 to 3 times too large."}, "notes": ["The gradients are for atoms at rest. Vzz is the tensor's principal value of largest size. A coupling is the size of eQVzz/h, for the isotope's tabulated quadrupole moment Q (Stone, IAEA, INDC(NDS)-0833, 2021). A site's number counts its element's sites in the structure's order.", "The gradients are those of the magnetic state, whose order, uneven filling of the orbitals or slight distortion can give a site a gradient or an asymmetry that the structure's symmetry forbids. Where it makes a site's atoms differ, the largest is given. An NQR line leaves out the hyperfine field of that order, which would split it.", "The remaining notes are on the crystal's structure and ground state.", "In our tests on oxides, the gap in r²SCAN with a U missed measured ones by 0.5 eV on average, and was about as often too wide as too narrow.", "r²SCAN+U can choose the wrong magnetic order, or give one to a crystal that really has none."], "caution": "Some of these results are doubtful; see the notes after them.", "values": {"sites": {"La1": {"Vzz_1e21_V_per_m2": -11.3, "asymmetry": 0.62, "isotope": "139La", "quadrupole_coupling_size_MHz": 56.4, "highest_NQR_line_MHz": 11.6}, "La2": {"Vzz_1e21_V_per_m2": -11.1, "asymmetry": 0.62, "isotope": "139La", "quadrupole_coupling_size_MHz": 55.1, "highest_NQR_line_MHz": 11.3}, "La3": {"Vzz_1e21_V_per_m2": -13.8, "asymmetry": 0.57, "isotope": "139La", "quadrupole_coupling_size_MHz": 68.5, "highest_NQR_line_MHz": 14.2}, "La4": {"Vzz_1e21_V_per_m2": 9.11, "asymmetry": 0.91, "isotope": "139La", "quadrupole_coupling_size_MHz": 45.4, "highest_NQR_line_MHz": 8.86}, "La5": {"Vzz_1e21_V_per_m2": -8.53, "asymmetry": 0.76, "isotope": "139La", "quadrupole_coupling_size_MHz": 42.5, "highest_NQR_line_MHz": 8.55}, "La6": {"Vzz_1e21_V_per_m2": -7.65, "asymmetry": 0.89, "isotope": "139La", "quadrupole_coupling_size_MHz": 38.1, "highest_NQR_line_MHz": 7.47}, "La7": {"Vzz_1e21_V_per_m2": -9.37, "asymmetry": 0.95, "isotope": "139La", "quadrupole_coupling_size_MHz": 46.7, "highest_NQR_line_MHz": 9.03}, "La8": {"Vzz_1e21_V_per_m2": -7.38, "asymmetry": 0.7, "isotope": "139La", "quadrupole_coupling_size_MHz": 36.8, "highest_NQR_line_MHz": 7.46}, "La9": {"Vzz_1e21_V_per_m2": -10.4, "asymmetry": 0.66, "isotope": "139La", "quadrupole_coupling_size_MHz": 51.6, "highest_NQR_line_MHz": 10.5}, "La10": {"Vzz_1e21_V_per_m2": -7.77, "asymmetry": 0.6, "isotope": "139La", "quadrupole_coupling_size_MHz": 38.7, "highest_NQR_line_MHz": 7.99}, "La11": {"Vzz_1e21_V_per_m2": -7.17, "asymmetry": 0.89, "isotope": "139La", "quadrupole_coupling_size_MHz": 35.7, "highest_NQR_line_MHz": 7.0}, "V1": {"Vzz_1e21_V_per_m2": -6.6, "asymmetry": 0.3, "Vzz_axis": "towards a neighbouring O", "isotope": "51V", "quadrupole_coupling_size_MHz": 8.3, "highest_NQR_line_MHz": 1.76}, "V2": {"Vzz_1e21_V_per_m2": 5.55, "asymmetry": 0.19, "Vzz_axis": "towards a neighbouring O", "isotope": "51V", "quadrupole_coupling_size_MHz": 6.98, "highest_NQR_line_MHz": 1.49}, "V3": {"Vzz_1e21_V_per_m2": -8.44, "asymmetry": 0.05, "Vzz_axis": "towards a neighbouring O", "isotope": "51V", "quadrupole_coupling_size_MHz": 10.6, "highest_NQR_line_MHz": 2.27}, "V4": {"Vzz_1e21_V_per_m2": 4.95, "asymmetry": 0.45, "Vzz_axis": "towards a neighbouring O", "isotope": "51V", "quadrupole_coupling_size_MHz": 6.23, "highest_NQR_line_MHz": 1.31}, "V5": {"Vzz_1e21_V_per_m2": -6.18, "asymmetry": 0.39, "Vzz_axis": "towards a neighbouring O", "isotope": "51V", "quadrupole_coupling_size_MHz": 7.77, "highest_NQR_line_MHz": 1.64}, "V6": {"Vzz_1e21_V_per_m2": -8.24, "asymmetry": 0.24, "Vzz_axis": "towards a neighbouring O", "isotope": "51V", "quadrupole_coupling_size_MHz": 10.4, "highest_NQR_line_MHz": 2.21}, "V7": {"Vzz_1e21_V_per_m2": -4.75, "asymmetry": 0.07, "Vzz_axis": "towards a neighbouring O", "isotope": "51V", "quadrupole_coupling_size_MHz": 5.97, "highest_NQR_line_MHz": 1.28}, "V8": {"Vzz_1e21_V_per_m2": -7.05, "asymmetry": 0.07, "Vzz_axis": "towards a neighbouring O", "isotope": "51V", "quadrupole_coupling_size_MHz": 8.87, "highest_NQR_line_MHz": 1.9}, "V9": {"Vzz_1e21_V_per_m2": -7.12, "asymmetry": 0.38, "Vzz_axis": "at 78° to its shortest bond (to O)", "isotope": "51V", "quadrupole_coupling_size_MHz": 8.96, "highest_NQR_line_MHz": 1.89}, "V10": {"Vzz_1e21_V_per_m2": -6.97, "asymmetry": 0.28, "Vzz_axis": "towards a neighbouring O", "isotope": "51V", "quadrupole_coupling_size_MHz": 8.76, "highest_NQR_line_MHz": 1.86}, "V11": {"Vzz_1e21_V_per_m2": -7.99, "asymmetry": 0.19, "Vzz_axis": "towards a neighbouring O", "isotope": "51V", "quadrupole_coupling_size_MHz": 10.0, "highest_NQR_line_MHz": 2.15}, "V12": {"Vzz_1e21_V_per_m2": 3.23, "asymmetry": 0.43, "Vzz_axis": "towards a neighbouring O", "isotope": "51V", "quadrupole_coupling_size_MHz": 4.06, "highest_NQR_line_MHz": 0.853}, "O1": {"Vzz_1e21_V_per_m2": 1.97, "asymmetry": 0.97, "isotope": "17O", "quadrupole_coupling_size_MHz": 1.22, "highest_NQR_line_MHz": 0.324}, "O2": {"Vzz_1e21_V_per_m2": 2.99, "asymmetry": 0.28, "isotope": "17O", "quadrupole_coupling_size_MHz": 1.85, "highest_NQR_line_MHz": 0.547}, "O3": {"Vzz_1e21_V_per_m2": 2.84, "asymmetry": 0.23, "isotope": "17O", "quadrupole_coupling_size_MHz": 1.76, "highest_NQR_line_MHz": 0.523}, "O4": {"Vzz_1e21_V_per_m2": -2.88, "asymmetry": 0.7, "isotope": "17O", "quadrupole_coupling_size_MHz": 1.78, "highest_NQR_line_MHz": 0.496}, "O5": {"Vzz_1e21_V_per_m2": 1.9, "asymmetry": 0.62, "isotope": "17O", "quadrupole_coupling_size_MHz": 1.17, "highest_NQR_line_MHz": 0.33}, "O6": {"Vzz_1e21_V_per_m2": 3.53, "asymmetry": 0.15, "isotope": "17O", "quadrupole_coupling_size_MHz": 2.18, "highest_NQR_line_MHz": 0.653}, "O7": {"Vzz_1e21_V_per_m2": 3.18, "asymmetry": 0.64, "isotope": "17O", "quadrupole_coupling_size_MHz": 1.97, "highest_NQR_line_MHz": 0.553}, "O8": {"Vzz_1e21_V_per_m2": 3.19, "asymmetry": 0.69, "isotope": "17O", "quadrupole_coupling_size_MHz": 1.97, "highest_NQR_line_MHz": 0.55}, "O9": {"Vzz_1e21_V_per_m2": 3.58, "asymmetry": 0.39, "isotope": "17O", "quadrupole_coupling_size_MHz": 2.22, "highest_NQR_line_MHz": 0.647}, "O10": {"Vzz_1e21_V_per_m2": -1.48, "asymmetry": 0.7, "isotope": "17O", "quadrupole_coupling_size_MHz": 0.913, "highest_NQR_line_MHz": 0.254}, "O11": {"Vzz_1e21_V_per_m2": -2.43, "asymmetry": 0.79, "isotope": "17O", "quadrupole_coupling_size_MHz": 1.51, "highest_NQR_line_MHz": 0.413}, "O12": {"Vzz_1e21_V_per_m2": -2.13, "asymmetry": 1.0, "isotope": "17O", "quadrupole_coupling_size_MHz": 1.32, "highest_NQR_line_MHz": 0.349}, "O13": {"Vzz_1e21_V_per_m2": -1.61, "asymmetry": 0.73, "isotope": "17O", "quadrupole_coupling_size_MHz": 0.995, "highest_NQR_line_MHz": 0.275}, "O14": {"Vzz_1e21_V_per_m2": 2.12, "asymmetry": 0.13, "isotope": "17O", "quadrupole_coupling_size_MHz": 1.31, "highest_NQR_line_MHz": 0.391}, "O15": {"Vzz_1e21_V_per_m2": 2.4, "asymmetry": 0.97, "isotope": "17O", "quadrupole_coupling_size_MHz": 1.49, "highest_NQR_line_MHz": 0.395}, "O16": {"Vzz_1e21_V_per_m2": -2.12, "asymmetry": 0.89, "isotope": "17O", "quadrupole_coupling_size_MHz": 1.31, "highest_NQR_line_MHz": 0.354}, "O17": {"Vzz_1e21_V_per_m2": 3.33, "asymmetry": 0.67, "isotope": "17O", "quadrupole_coupling_size_MHz": 2.06, "highest_NQR_line_MHz": 0.576}, "O18": {"Vzz_1e21_V_per_m2": 2.2, "asymmetry": 0.77, "isotope": "17O", "quadrupole_coupling_size_MHz": 1.36, "highest_NQR_line_MHz": 0.374}, "O19": {"Vzz_1e21_V_per_m2": 2.16, "asymmetry": 0.26, "isotope": "17O", "quadrupole_coupling_size_MHz": 1.34, "highest_NQR_line_MHz": 0.396}, "O20": {"Vzz_1e21_V_per_m2": -2.6, "asymmetry": 0.59, "isotope": "17O", "quadrupole_coupling_size_MHz": 1.61, "highest_NQR_line_MHz": 0.456}, "O21": {"Vzz_1e21_V_per_m2": -2.36, "asymmetry": 0.93, "isotope": "17O", "quadrupole_coupling_size_MHz": 1.46, "highest_NQR_line_MHz": 0.39}, "O22": {"Vzz_1e21_V_per_m2": -2.13, "asymmetry": 0.91, "isotope": "17O", "quadrupole_coupling_size_MHz": 1.32, "highest_NQR_line_MHz": 0.353}, "O23": {"Vzz_1e21_V_per_m2": 3.44, "asymmetry": 0.84, "isotope": "17O", "quadrupole_coupling_size_MHz": 2.13, "highest_NQR_line_MHz": 0.579}, "O24": {"Vzz_1e21_V_per_m2": 2.32, "asymmetry": 0.91, "isotope": "17O", "quadrupole_coupling_size_MHz": 1.44, "highest_NQR_line_MHz": 0.386}, "O25": {"Vzz_1e21_V_per_m2": 2.42, "asymmetry": 0.81, "isotope": "17O", "quadrupole_coupling_size_MHz": 1.5, "highest_NQR_line_MHz": 0.409}, "O26": {"Vzz_1e21_V_per_m2": 1.95, "asymmetry": 0.62, "isotope": "17O", "quadrupole_coupling_size_MHz": 1.21, "highest_NQR_line_MHz": 0.34}, "O27": {"Vzz_1e21_V_per_m2": 1.82, "asymmetry": 0.62, "isotope": "17O", "quadrupole_coupling_size_MHz": 1.13, "highest_NQR_line_MHz": 0.318}, "O28": {"Vzz_1e21_V_per_m2": 2.31, "asymmetry": 0.47, "isotope": "17O", "quadrupole_coupling_size_MHz": 1.43, "highest_NQR_line_MHz": 0.413}, "O29": {"Vzz_1e21_V_per_m2": 2.76, "asymmetry": 0.28, "isotope": "17O", "quadrupole_coupling_size_MHz": 1.71, "highest_NQR_line_MHz": 0.504}, "O30": {"Vzz_1e21_V_per_m2": 2.14, "asymmetry": 0.99, "isotope": "17O", "quadrupole_coupling_size_MHz": 1.32, "highest_NQR_line_MHz": 0.35}, "O31": {"Vzz_1e21_V_per_m2": -1.29, "asymmetry": 0.89, "isotope": "17O", "quadrupole_coupling_size_MHz": 0.798, "highest_NQR_line_MHz": 0.215}, "O32": {"Vzz_1e21_V_per_m2": 3.22, "asymmetry": 0.42, "isotope": "17O", "quadrupole_coupling_size_MHz": 1.99, "highest_NQR_line_MHz": 0.579}, "O33": {"Vzz_1e21_V_per_m2": 2.2, "asymmetry": 0.68, "isotope": "17O", "quadrupole_coupling_size_MHz": 1.36, "highest_NQR_line_MHz": 0.38}, "O34": {"Vzz_1e21_V_per_m2": 3.49, "asymmetry": 0.84, "isotope": "17O", "quadrupole_coupling_size_MHz": 2.16, "highest_NQR_line_MHz": 0.587}, "O35": {"Vzz_1e21_V_per_m2": -3.39, "asymmetry": 0.84, "isotope": "17O", "quadrupole_coupling_size_MHz": 2.1, "highest_NQR_line_MHz": 0.57}, "O36": {"Vzz_1e21_V_per_m2": 2.11, "asymmetry": 0.82, "isotope": "17O", "quadrupole_coupling_size_MHz": 1.31, "highest_NQR_line_MHz": 0.356}}}, "structure": {"cell": {"a": 7.846, "b": 9.544, "c": 10.988, "alpha": 73.77, "beta": 90.43, "gamma": 65.93}, "sites": [["La", "1a", 0, 0, 0], ["La", "1a", 0.0145, 0.987, 0.5165], ["La", "1a", 0.1577, 0.6688, 0.336], ["La", "1a", 0.3232, 0.3419, 0.6681], ["La", "1a", 0.3514, 0.328, 0.1791], ["La", "1a", 0.4929, 0.9961, 0.0047], ["La", "1a", 0.51, 0.99, 0.5182], ["La", "1a", 0.6641, 0.6681, 0.3332], ["La", "1a", 0.6892, 0.6513, 0.8475], ["La", "1a", 0.8295, 0.335, 0.6707], ["La", "1a", 0.8472, 0.321, 0.1816], ["V", "1a", 0.0867, 0.3301, 0.4233], ["V", "1a", 0.0962, 0.3304, 0.9228], ["V", "1a", 0.256, 0.9945, 0.2599], ["V", "1a", 0.2573, 0.9824, 0.7596], ["V", "1a", 0.4183, 0.6624, 0.5973], ["V", "1a", 0.42, 0.6592, 0.0887], ["V", "1a", 0.5842, 0.3316, 0.9248], ["V", "1a", 0.5874, 0.3286, 0.4277], ["V", "1a", 0.7536, 0.995, 0.2596], ["V", "1a", 0.7589, 0.9898, 0.7623], ["V", "1a", 0.9204, 0.6632, 0.5955], ["V", "1a", 0.9279, 0.6648, 0.0838], ["O", "1a", -0.0096, 1.0157, 0.2841], ["O", "1a", -0.0062, 0.5032, 0.7649], ["O", "1a", 0.1699, 0.1374, 0.0802], ["O", "1a", 0.1848, 0.6444, 0.5674], ["O", "1a", 0.1952, 0.1858, 0.3177], ["O", "1a", 0.1955, 0.6153, 0.1139], ["O", "1a", 0.1954, 0.1792, 0.8187], ["O", "1a", 0.2173, 0.1394, 0.5853], ["O", "1a", 0.2997, 0.8679, 0.9396], ["O", "1a", 0.3138, 0.8224, 0.6941], ["O", "1a", 0.307, 0.3794, 0.4168], ["O", "1a", 0.3236, 0.8033, 0.1999], ["O", "1a", 0.3271, 0.3271, 0.9432], ["O", "1a", 0.3359, 0.8526, 0.4391], ["O", "1a", 0.5182, 0.4656, 0.7455], ["O", "1a", 0.5201, 0.9722, 0.2356], ["O", "1a", 0.5281, 0.9492, 0.7743], ["O", "1a", 0.5433, 0.5142, 0.4899], ["O", "1a", 0.5404, 0.5081, 0.9932], ["O", "1a", 0.5535, 0.4679, 0.2502], ["O", "1a", 0.6225, 0.1874, 0.6056], ["O", "1a", 0.6265, 0.1469, 0.3626], ["O", "1a", 0.6522, 0.7025, 0.0847], ["O", "1a", 0.6605, 0.1349, 0.8689], ["O", "1a", 0.6553, 0.6827, 0.6154], ["O", "1a", 0.6684, 0.185, 0.1045], ["O", "1a", 0.8375, 0.8064, 0.4151], ["O", "1a", 0.8407, 0.858, 0.6487], ["O", "1a", 0.8563, 0.3085, 0.9092], ["O", "1a", 0.8687, 0.2772, 0.4351], ["O", "1a", 0.8703, 0.8027, 0.9258], ["O", "1a", 0.8814, 0.8416, 0.1567], ["O", "1a", 0.9596, 0.5215, 0.2591], ["O", "1a", 0.9797, 0.472, 0.0271], ["O", "1a", 0.9816, 0.04, 0.7484], ["O", "1a", 0.978, 0.4787, 0.5245]], "relaxed_in": "r²SCAN+U (U = 1 eV on V)", "starting_structure": "a calculated one from the Materials Project"}, "ground_state": {"method": "r²SCAN+U", "program": "dft", "energy_above_hull_meV_per_atom": 12, "magnetic_order": "antiferromagnetic"}, "notes_on_the_results": {"notes": ["By Löwdin's projections, V11's d orbitals hold 3.30 electrons, and dxy + dx²−y² − (dxz + dyz)/2 − dz² is −0.63, with z along the axis of Vzz; V3's d orbitals hold 3.32 electrons, and dxy + dx²−y² − (dxz + dyz)/2 − dz² is −0.67, with z along the axis of Vzz; V6's d orbitals hold 3.29 electrons, and dxy + dx²−y² − (dxz + dyz)/2 − dz² is −0.63, with z along the axis of Vzz. These counts move charge from anions to cations, so they compare only between sites with like neighbours, and to about 0.03 electron. A positive imbalance makes Vzz more positive, but uneven p orbitals, which aren't counted, often outweigh it.", "Where the asymmetry is near 1, Vzz's sign and axis say little.", "The remaining notes are on the crystal's structure and ground state.", "The electrons with a U may settle in several states, and this is the lowest that a search found in this cell."]}, "run_times": {"this_property": ["r²SCAN+U single point with electric field gradients (118 atoms, 30 k-points, spin-polarised): 13 min on 32 vCPUs (AMD EPYC).", "r²SCAN+U single point (118 atoms, 30 k-points, spin-polarised): 15 min on 32 vCPUs (AMD EPYC).", "Together these used 15 vCPU-hours."]}}